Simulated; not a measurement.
{"formula": "SrOsO4", "space_group": "Pbcm", "property": "band gap", "method": {"name": "HSE06, without phonons or spin–orbit coupling", "program": "dft", "known_error": "In our one test on a magnet of a 4d or 5d metal HSE06's gap was about 2 eV wider than the measured one, and in 44 magnetic insulators of 3d metals it missed by 0.7 eV on average."}, "notes": ["HSE06's band edges were sought on its k-mesh, at points where the ground state's bands lie at or near their edges, and where its own levels pointed to a narrower gap. So a place that symmetry doesn't fix is usually taken from those bands, and is only rough.", "HSE06 with spin–orbit coupling isn't set up here for magnets.", "Spin–orbit coupling, which is left out, may change this gap.", "An atomic sphere holds only a third to three quarters of a 4d or 5d ion's spin.", "Coordinates of k are in the reciprocal axes of the conventional cell.", "The remaining notes are on the crystal's structure and ground state.", "Without a U, r²SCAN can turn an insulating oxide or halide with moments into a metal.", "The magnetic orders were compared without spin–orbit coupling, which is strong on Os, and can change which is lowest.", "r²SCAN can give a metal moments that are too large, or that the real one lacks, and can choose the wrong order."], "caution": "Some of these results are doubtful; see the notes after them.", "values": {"band_gap_eV": 1.18, "gap_type": "indirect", "valence_top_at": "near k = (0.26, 0.4, 0.26)", "conduction_bottom_at": "Γ", "least_direct_gap_eV": 1.22, "least_direct_gap_at": "near k = (0, 0.33, 0)", "band_gap_with_spin_orbit_eV": null, "sizes_of_the_largest_moments_within_atomic_spheres_μB": {"Os": 0.77, "O": 0.11}}, "structure": {"cell": {"a": 5.446, "b": 7.441, "c": 7.393}, "sites": [["Sr", "4d", 0.4734, 0.19, 0.25], ["Os", "4a", 0, 0, 0], ["O", "4c", 0.138, 0.25, 0], ["O", "4d", 0.1093, 0.5224, 0.25], ["O", "8e", 0.3025, 0.5781, 0.5723]], "relaxed_in": "r²SCAN", "starting_structure": "a guess, made by putting other elements into another crystal's structure, and relaxing or resizing it with learned potentials"}, "ground_state": {"method": "r²SCAN", "program": "dft", "energy_above_hull_meV_per_atom": 1, "band_gap_eV": 0.0, "band_gap_with_spin_orbit_eV": 0.0, "magnetic_order": "antiferromagnetic"}, "notes_on_the_results": {"notes": ["HSE06 can hold up moments and open a false gap in a compound of a 4d or 5d metal that is really a metal, as many ruthenates and molybdates are.", "The structure was relaxed as a metal's, since r²SCAN leaves it no gap.", "The remaining notes are on the crystal's structure and ground state.", "Learned potentials relaxed some other structures of this formula and put them higher, and DFT didn't calculate them, so one may still be lower."]}, "run_times": {"this_property": ["HSE06 single point with band energies, 2 runs (24 atoms, 54 k-points, spin-polarised): 3.6 min (bands at 6 k-points) and 4.0 min (bands at 10 k-points) on 16 vCPUs (Intel Xeon)."]}}